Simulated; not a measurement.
{"formula": "CoIrZnGe", "space_group": "F-43m", "property": "Mössbauer parameters", "of": {"nucleus": "193Ir"}, "method": {"name": "r²SCAN", "program": "dft", "known_error": "These runs use the DFT code's usual PAW data, as the ground state did."}, "notes": ["The hyperfine field rests on the calculated magnetic order, leaves out its orbital and dipolar parts, which can be as large, and isn't given as a value. It has hardly been tested at this nucleus, and may be several times off.", "Spin–orbit coupling is left out, which can move the gradients at and beside Ir. In our tests it moved some heavy elements' by next to nothing, and Bi's in Bi₂Se₃ by over half.", "The gradients are those of the magnetic state, whose order, uneven filling of the orbitals or slight distortion can give a site a gradient or an asymmetry that the structure's symmetry forbids.", "The remaining notes are on the crystal's structure and ground state.", "r²SCAN puts the magnetic metals Cr, Fe and Co too low in energy beside many of their compounds, so one that has been made can seem unstable, most of all where that element is among its competing phases.", "r²SCAN can give a metal moments that are too large, or that the real one lacks, and can choose the wrong order."], "values": {"sites": {"Ir": {"isomer_shift_mm_per_s": -0.39, "quadrupole_splitting_mm_per_s": 0.01, "Vzz_1e21_V_per_m2": 0.034, "asymmetry": 0, "Vzz_axis": "along ⟨100⟩", "contact_hyperfine_field_T": null}}}, "structure": {"cell": {"a": 5.92}, "sites": [["Co", "4a", 0, 0, 0], ["Ir", "4b", 0.5, 0.5, 0.5], ["Zn", "4c", 0.25, 0.25, 0.25], ["Ge", "4d", 0.75, 0.75, 0.75]], "relaxed_in": "r²SCAN", "starting_structure": "a calculated one from the Open Quantum Materials Database"}, "ground_state": {"method": "r²SCAN", "program": "dft", "energy_above_hull_meV_per_atom": 96, "magnetic_order": "antiferromagnetic"}, "notes_on_the_results": {"notes": ["The parameters are for atoms at rest. Velocities are for the γ ray of 73 keV. The splitting has the sign of eQVzz, for the ground level's tabulated quadrupole moment Q of +751 mb (Stone, IAEA, INDC(NDS)-0833, 2021).", "At Ir the calculation gives a contact hyperfine field of size 15.5 T.", "By Löwdin's projections in the DFT code, Ir's d orbitals hold 8.35 electrons, and dxy + dx²−y² − (dxz + dyz)/2 − dz² is −0.02, with z along the axis of Vzz. These counts move charge from anions to cations, so they compare only between sites with like neighbours, and to about 0.03 electron. A positive imbalance makes Vzz more positive, but uneven p orbitals, which aren't counted, often outweigh it.", "The isomer shift is against Ir metal, from the density at the nucleus by a straight line that is fitted to the measured shifts of 7 sites. So few sites make the known error itself unsure, and five of them are complex ions, which we calculated in salts of our own choice.", "The structure's symmetry would allow no gradient at Ir, but the magnetic order, or a distortion too slight to be shown, breaks that symmetry."]}, "run_times": {"this_property": ["r²SCAN single point with electric field gradients (8 atoms, 3,872 k-points, spin-polarised): 71 s on 16 vCPUs (Intel Xeon).", "r²SCAN single point with electric field gradients on a coarser k-mesh as a check (8 atoms, 1,792 k-points, spin-polarised): 74 s on 4 vCPUs (Intel Xeon).", "r²SCAN single point (8 atoms, 2,048 k-points, spin-polarised): 55 s on 16 vCPUs (AMD EPYC).", "Together these used 39 vCPU-minutes."]}}